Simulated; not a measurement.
{"formula": "Ba(OH)Br·2H2O", "space_group": "P4/nmm", "property": "quasiparticle band gap", "method": {"name": "G₀W₀ from r²SCAN, without phonons or spin–orbit coupling, but for the values that name the coupling", "program": "dft", "known_error": "In our tests on 11 crystals to which it gave over 7 eV, G₀W₀ from r²SCAN missed the measured band gap by 0.45 eV on average and by up to 0.9, and was too wide in all five oxides and too narrow in three of four fluorides."}, "notes": ["For the gap with spin–orbit coupling, each band edge is moved as the coupling moves it in r²SCAN.", "Excitons absorb light below this gap: by some tens of meV in a covalent semiconductor, by up to several tenths of an eV in an oxide, and by 1 to 4 eV where molecular ions or separate groups, such as NO₂⁻ or VO₄³⁻, hold them.", "The DFT code gives the quasiparticle levels, and our own scripts extrapolate them in plane waves and k-points and interpolate them onto a denser mesh of k-points."], "values": {"band_gap_eV": 7.96, "gap_type": "indirect, but nearly direct", "valence_top_at": "Z", "conduction_bottom_at": "Γ", "least_direct_gap_eV": 8.01, "least_direct_gap_at": "Z", "numerical_error_eV": 0.11, "quasiparticle_weight_at_valence_top": 0.8, "quasiparticle_weight_at_conduction_bottom": 0.86, "gap_between_the_same_states_in_r²SCAN_eV": 5.52, "gap_between_the_same_states_with_bare_exchange_eV": 14.8, "band_gap_with_spin_orbit_eV": 7.91, "least_direct_gap_with_spin_orbit_eV": 7.95}, "structure": {"origin_choice": 2, "cell": {"a": 4.551, "c": 11.561}, "sites": [["Ba", "2c", 0.25, 0.25, 0.1933], ["O", "2c", 0.25, 0.25, 0.5614], ["O", "4f", 0.75, 0.25, 0.331], ["H", "2c", 0.25, 0.25, 0.4783], ["H", "8i", 0.25, 0.5707, 0.6178], ["Br", "2c", 0.25, 0.25, 0.9015]], "relaxed_in": "r²SCAN+rVV10", "starting_structure": "a measured one, of the deuterated compound, from the Crystallography Open Database"}, "ground_state": {"method": "r²SCAN+rVV10", "program": "dft", "energy_above_hull_meV_per_atom": 0, "band_gap_eV": 5.42, "magnetic_order": "none"}, "notes_on_the_results": {"notes": ["G₀W₀ starts from r²SCAN without rVV10, whose gap on this structure is 5.49 eV.", "At their nearest, the two edges' k-points lie 0.27 Å⁻¹ apart.", "Other k-points, in another valley or along a flat band, lie so near an edge in energy that whether the gap is direct is too close to tell. Taken at face value, the conduction band is 0.05 eV higher at Z than at Γ.", "In r²SCAN+rVV10 the valence-band top is at Γ, where G₀W₀'s band is too near its own top to tell which is higher.", "On 36 k-points, with the screening and the empty bands cut off at 100 eV, G₀W₀'s gap is an unconverged 7.33 eV. Extrapolating the mesh, from 18 and 36 points, changes that by −0.01 eV. Extrapolating the basis, by runs with harder PAW files and cutoffs of up to 260 eV on a coarser mesh, and by a remainder that is fitted to higher cutoffs in small cells, changes it by +0.64 eV. The numerical error is about ±0.11 eV, mostly from the basis.", "Leaving out phonons usually makes so wide a gap wider than the real one, but G₀W₀ itself can fall short here, and the two errors then partly cancel: against measured gaps with the phonons' narrowing removed, G₀W₀ from r²SCAN was 0.3 eV too narrow in MgO and 0.9 in LiF."]}, "run_times": {"this_property": ["G₀W₀@r²SCAN quasiparticle energies with their ground state, 5 runs (20 atoms): from 10 s (4 k-points, 584 bands, 100 eV screening cutoff) to 61 s (4 k-points, 1,203 bands, 165 eV screening cutoff) on 4 vCPUs (AMD EPYC), summing to 2.9 min.", "G₀W₀@r²SCAN quasiparticle energies with their ground state (20 atoms, 4 k-points, 2,330 bands, 260 eV screening cutoff): 45 s on 16 vCPUs (AMD EPYC).", "r²SCAN+rVV10 single point with band energies (20 atoms, 36 k-points, bands at 9 k-points): 7 s on 4 vCPUs (AMD EPYC).", "r²SCAN single point, 2 runs (20 atoms): 8 s (36 k-points) and 11 s (192 k-points) on 4 vCPUs (AMD EPYC).", "r²SCAN single point with band energies, 2 runs (20 atoms, 36 k-points): 9 s (bands at 16 k-points) and 11 s (bands at 40 k-points) on 4 vCPUs (AMD EPYC).", "r²SCAN+SOC single point with band energies (20 atoms, 36 k-points, with a search for the band edges over many further k-points): 11 s on 16 vCPUs (AMD EPYC).", "Together these used 30 vCPU-minutes."]}}